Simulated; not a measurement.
{"formula": "Sc10Sn3Te3", "space_group": "P-62m", "property": "magnetic moments under pressure", "method": {"name": "r²SCAN, from cells of slightly less and more volume with the shape and atoms relaxed, at 0 K", "program": "dft", "known_error": "In our tests of r²SCAN on three strongly magnetic metals, the net moment's fall with pressure was within 12% of the measured one in two of them, but three times too small in YFe₂, and in 29 crystals whose d ln m/d ln V was 1 or more, another meta-GGA found no magnetic order in half, and typically differed by a factor of two in the rest."}, "notes": ["The values leave out spin–orbit coupling.", "The remaining notes are on the crystal's structure and ground state.", "r²SCAN can give a metal moments that are too large, or that the real one lacks, and can choose the wrong order."], "structure": {"cell": {"a": 8.479, "c": 5.924}, "sites": [["Sc", "3f", 0.2451, 0, 0], ["Sc", "3g", 0.7534, 0, 0.5], ["Sc", "4h", "1/3", "2/3", 0.2499], ["Sn", "3f", 0.613, 0, 0], ["Te", "3g", 0.3855, 0, 0.5]], "relaxed_in": "r²SCAN", "starting_structure": "a calculated one from the Alexandria database"}, "values": {"log_moment_slope_with_log_volume": 2.09, "hydrostatic_bulk_modulus_GPa": 72.9}, "ground_state": {"method": "r²SCAN", "program": "dft", "energy_above_hull_meV_per_atom": 36, "magnetic_order": "ferromagnetic"}, "notes_on_the_results": {"notes": ["With 2% less and more volume (steps of 0.02 in ln V), and the shape and atoms relaxed, in the same magnetic order, the pressure changes by +1.52 and −1.40 GPa, which is a bulk modulus of 72.9 GPa. Each 1% of volume changes a by 0.30% and c by 0.40%.", "The integral of the spin density's size, which is 0.25 μB per atom, changes by −4.49% when squeezed and by +3.87% when stretched, so d ln m/d ln V is 2.09. The net moment changes by −0.151 and +0.123 μB per formula unit."]}, "run_times": {"this_property": ["r²SCAN relaxation in a fixed cell, 5 runs (16 atoms, 324 k-points, spin-polarised): from 70 s (1 step) to 3.2 min (4 steps) on 16 vCPUs (Intel Xeon), summing to 12 min."]}}